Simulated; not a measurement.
{"formula": "Ba2GdCl7", "space_group": "P2_1/c", "property": "band gap", "method": {"name": "HSE06, without phonons or spin–orbit coupling", "program": "dft", "known_error": "In our tests on ten ionic halides to which it gave 4 to 6 eV, HSE06 was 1.1 to 2.6 eV narrower than the measured band gap."}, "notes": ["The least direct gap is taken within one spin.", "HSE06 with spin–orbit coupling isn't set up here for magnets.", "Coordinates of k are in the reciprocal axes of the conventional cell.", "The remaining notes are on the crystal's structure and ground state.", "r²SCAN+rVV10 can choose the wrong magnetic order, or give one to a crystal that really has none."], "caution": "The crystal's structure or ground state is in some doubt; see the notes after the results.", "structure": {"cell": {"a": 6.763, "b": 15.57, "c": 10.53, "beta": 90.66}, "sites": [["Ba", "4e", 0.2361, 0.0616, 0.3248], ["Ba", "4e", 0.2369, 0.7209, 0.4486], ["Gd", "4e", 0.2825, 0.1266, 0.7839], ["Cl", "4e", 0.0087, 0.242, 0.305], ["Cl", "4e", 0.0104, 0.1044, 0.5843], ["Cl", "4e", 0.2077, 0.5433, 0.2873], ["Cl", "4e", 0.2171, 0.143, 0.0361], ["Cl", "4e", 0.3582, 0.57, 0.6221], ["Cl", "4e", 0.4954, 0.6036, 0.9297], ["Cl", "4e", 0.4963, 0.727, 0.2014]], "relaxed_in": "r²SCAN+rVV10", "starting_structure": "a measured one from the Crystallography Open Database"}, "values": {"band_gap_eV": 5.97, "gap_type": "indirect", "valence_top_at": "Γ", "conduction_bottom_at": "zone-boundary point k = (0.5, 0, 0)", "least_direct_gap_eV": 6.03, "least_direct_gap_at": "Γ", "band_gap_with_spin_orbit_eV": null}, "ground_state": {"method": "r²SCAN+rVV10", "program": "dft", "energy_above_hull_meV_per_atom": 0, "band_gap_eV": 3.86, "magnetic_order": "ferromagnetic", "kind_of_order_is_decided_in_this_method": false}, "notes_on_the_results": {"notes": ["Both edges belong to the majority spin.", "The remaining notes are on the crystal's structure and ground state.", "Learned potentials relaxed some other structures of this formula and put them higher, and DFT didn't calculate them, so one may still be lower.", "The magnetic order is undecided, since the lowest states are too close to rank with confidence."]}, "run_times": {"this_property": ["HSE06 single point with band energies (40 atoms, 6 k-points, bands at 6 k-points, spin-polarised): 94 s on 32 vCPUs (AMD EPYC)."]}}